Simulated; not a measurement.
{"formula": "YbPd2Si2", "space_group": "I4/mmm", "property": "surface energy and work function", "of": {"face": "(0 0 1)", "terminations": ["Yb, with Si at 1.17 Å beneath it as cut", "Si, with 2 Pd at 1.31 Å beneath it as cut"]}, "method": {"name": "r²SCAN on a slab", "program": "dft", "known_error": "In our r²SCAN tests on four faces of Fe and Ni, work functions were 0.25 to 1.0 eV too low, and Fe's mean surface energy matched measurement; other magnets' are untested."}, "notes": ["The slab was started in the crystal's magnetic order, and no other was tried at the face.", "The surface stress is rough: in our test on one face of a metal, it went from 0.8 to 1.9 N/m with the mesh and the thickness.", "The cut breaks 23.3 Yb–Pd (3.23 Å), 23.3 Yb–Si (3.15 Å) and 5.8 Si–Si (2.33 Å) bonds per nm², for the two new faces together.", "The slab's two sides differ, so its energy and stress are their means, and any pair of numbers is in the order of the terminations.", "The slab is bare and stoichiometric. A learned potential (PET-OMat) chose its cut and starting positions, from which r²SCAN relaxed it, with its middle held. A reconstruction may have been missed, and no other thickness was tried.", "The values leave out spin–orbit coupling.", "The remaining notes are on the crystal's structure and ground state.", "r²SCAN binds trivalent Yb too weakly, by about 0.6 eV for each Yb atom beyond its usual error, and divalent YbCl₂ by 0.4, in our tests against measurement. It also puts Yb's filled 4f levels too high, which narrows the gap of a compound of divalent Yb or closes it."], "caution": "The crystal's structure or ground state is in some doubt; see the notes after the results.", "values": {"mean_surface_energy_J_per_m2": 1.57, "work_function_eV": [2.69, 4.57], "mean_tensile_surface_stress_averaged_over_directions_N_per_m": 0.1, "outer_atoms_move_out_from_slab_middle_A": [{"Yb": -0.2}, {"Si": -0.17}]}, "structure": {"cell": {"a": 4.141, "c": 9.893}, "sites": [["Yb", "2a", 0, 0, 0], ["Pd", "4d", 0, 0.5, 0.25], ["Si", "4e", 0, 0, 0.3822]], "relaxed_in": "r²SCAN", "starting_structure": "a calculated one from the Materials Project", "slab": {"atoms": 15, "thickness_A": 14.8, "surface_cell": {"a": 4.14, "b": 4.14, "gamma": 90.0}}}, "ground_state": {"method": "r²SCAN", "program": "dft", "energy_above_hull_meV_per_atom": 0, "magnetic_order": "ferromagnetic", "kind_of_order_is_decided_in_this_method": false}, "notes_on_the_results": {"notes": ["Another cut of this face gives 1.52 J/m², as the mean of its two sides.", "Another cut of this face gives 1.64 J/m².", "The remaining notes are on the crystal's structure and ground state.", "The magnetic order is undecided, since the lowest states are too close to rank with confidence. DFT often gives a metal weak moments that the real one lacks, so this one's may not be real."]}, "run_times": {"this_property": ["The learned potential PET-OMat, first guess at the structure, which DFT may not use (5 atoms): 7 s on 4 vCPUs (AMD EPYC).", "The learned potential PET-OMat, screening and relaxations of candidate slabs, 4 runs (at most 96 atoms): from 34 s (1 face) to 3.1 min (12 faces) on 16 vCPUs (AMD EPYC), summing to 5.0 min.", "r²SCAN relaxation in a fixed cell, 6 runs (spin-polarised, cell with vacuum, 5 steps): from 39 s (15 atoms, 81 k-points) to 2.1 min (30 atoms, 49 k-points) on 16 vCPUs (AMD EPYC), summing to 8.6 min.", "r²SCAN single point, 12 runs (spin-polarised): from 10 s (5 atoms, 14×14×14 k-mesh) to 3.1 min (30 atoms, 100 k-points, cell with vacuum) on 16 vCPUs (AMD EPYC), summing to 15 min.", "Together these used 7.6 vCPU-hours.", "These runs were for 6 cuts of its faces together."]}}